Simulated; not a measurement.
{"formula": "CaMg(AsO4)F", "space_group": "C2/c", "property": "refractive index and optical absorption", "method": {"name": "r²SCAN by independent particles, moved to HSE06's gap, without excitons, local fields, phonons or spin–orbit coupling", "program": "dft", "known_error": "In our tests on 54 crystals with direct gaps over 1.2 eV, it missed the refractive index measured below the gap by 3% on average, while Abbe numbers were about a quarter too high, and absorption near the edge was often only half the measured."}, "notes": ["The onsets share the error of HSE06's gap. In our tests on 19 crystals other than halides to which it gave over 6 eV, HSE06 missed the measured gap, mostly an edge of absorption, by 0.65 eV on average, and was usually too narrow.", "The remaining notes are on the crystal's structure and ground state.", "The gap in r²SCAN is typically 20 to 30% too narrow, by our tests."], "values": {"refractive_index_at_long_wavelengths": 1.67, "electronic_permittivity": 2.78, "refractive_index_at_589_nm": 1.68, "refractive_index_at_589_nm_by_polarisation": {"perpendicular to the bc plane": 1.66, "along c": 1.69, "along b": 1.7}, "birefringence_at_long_wavelengths": 0.032, "birefringence_at_589_nm": 0.034, "abbe_number": 63, "onset_of_direct_absorption_at_1_per_μm_eV": 6.74, "onset_above_band_gap_eV": 0.43, "onset_of_direct_absorption_at_10_per_μm_eV": 7.18, "direct_absorption_at_589_nm_per_μm": 0, "efficiency_of_an_ideal_solar_cell_0.5_μm_thick_by_direct_absorption_percent": 0.0}, "measured": ["Measured: refractive index 1.66 (tilasite, single crystal, at 589 nm, single listed index)."], "structure": {"cell": {"a": 6.698, "b": 8.944, "c": 7.066, "beta": 113.42}, "sites": [["Ca", "4e", 0, 0.3322, 0.25], ["Mg", "4a", 0, 0, 0], ["As", "4e", 0, 0.6787, 0.25], ["O", "8f", 0.1133, 0.2151, 0.6203], ["O", "8f", 0.179, 0.4379, 0.9231], ["F", "4e", 0, 0.0818, 0.25]], "relaxed_in": "r²SCAN", "starting_structure": "a measured one from the Crystallography Open Database"}, "ground_state": {"method": "r²SCAN", "program": "dft", "energy_above_hull_meV_per_atom": 0, "magnetic_order": "none"}, "notes_on_the_results": {"notes": ["Every transition is moved up by 1.20 eV, which makes the least direct gap 6.32 eV, as in HSE06. That is also its band gap.", "The transition across r²SCAN's least direct gap, at Γ, is forbidden or nearly so: its Kane energy 2|p|²/m is under 0.01 eV. The first transition at that point whose mean Kane energy is 1 eV or more lies 0.43 eV higher.", "Direct absorption that is under 1 per μm, but can still matter in a thick piece, begins at the least direct gap of 6.32 eV.", "Some polarisation reaches 1 per μm at 6.49 eV, and at 6.84 eV all of them do, a spread of 0.35 eV.", "Up to 13 eV, the mean ε₂, smoothed, has peaks of 3.2 at 9.5 eV and 3.4 at 11.8 eV."]}, "run_times": {"this_property": ["HSE06 single point (16 atoms, 30 k-points): 20 s on 16 vCPUs (AMD EPYC).", "r²SCAN single point with independent-particle optics, 2 runs (16 atoms, 100 k-points): 15 s (1 k-point for the optics, 39 empty bands) and 3.2 min (55 empty bands) on 4 vCPUs (AMD EPYC).", "Together these used 19 vCPU-minutes."]}}